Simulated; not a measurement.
{"step": "RhCp(CO)* → Rh(CO)* + (Cp)*", "abbreviations": {"Cp": "cyclopentadienyl, C5H5"}, "face": "Rh(211)", "about": "Part of a network of reactions for the thermal atomic layer deposition of Rh on itself. The slab was cut from the crystal at rev-vdW-DF2's lattice (a = 3.811 Å), and is 8.4 Å thick, with its lowest 50% of atoms held. It has (111) terraces three atoms wide, between (100) steps. In rev-vdW-DF2's tests of this slab with Cl, CO and an adatom, a finer k-mesh than the energies' moved an energy of adsorption by up to 0.02 eV (1.3%), a wider cell (where the site was the same) by 0.006 eV (0.4%), and more held layers by 0.03 eV (1.7%), where the percentages are of those energies' mean size. The clean slab has no moment in rev-vdW-DF2, but r²SCAN+rVV10 has a magnetic state that is 2 meV an atom lower, which isn't used.", "method": "Plane-wave PAW DFT in our DFT code. rev-vdW-DF2 made the structures and vibrations, from starts that learned potentials proposed, and r²SCAN+rVV10, optB88-vdW and RPBE are single points on those structures. optB88-vdW is close kin to rev-vdW-DF2, so their agreement shows little, and RPBE has no dispersion, so it binds large fragments too weakly. A star marks what is adsorbed. Each fragment is alone in its cell on a clean face, where a film that grows is crowded and rough. Energies are electronic, with no zero-point energy unless they say so. The slab is Rh72, with its lowest 36 atoms held, in a cell of 1.07 nm² by 25 Å, with a dipole correction. Its k-mesh is 2×2 shifted for structures and 3×3 for energies, which are extrapolated from a Gaussian smearing of 0.2 eV. Each energy had a search for lower electronic states. rev-vdW-DF2's also tested for a magnet, and the other methods have spin only where it found one. Wavenumbers are with the slab held still, so by the reduced mass the stretch of a bond to one of its atoms is too low, by up to about half where that atom is much the lighter. Reactants and products are each at their lowest found, and apart, from runs that aren't among those timed here. Atoms count as bonded within 1.22 times the sum of their covalent radii plus 0.1 Å, and hollows of different stacking aren't told apart.", "search": "The learned potential PET-MAD began 32 scans, and refined the lowest, which it also tried at 24 other places. Another learned potential climbed from 32 copies of the lowest tops. DFT tried 3 of the lowest paths, and a lower one may exist. Moves between sites and conformers are taken to be faster than the step. One calculator jumped between all these structures, which is the likely cause of any warning on its trajectory's energy.", "known_errors": ["Against 15 barriers of small molecules on Ru, Rh, Ir and NiAl, derived from measurements (three are those of functionals that match molecular beams, one of them RPBE), the mean absolute error was 0.41 eV (46% of the mean size) in rev-vdW-DF2, 0.50 (55%) in r²SCAN+rVV10, 0.35 (39%) in optB88-vdW and 0.16 (18%) in RPBE. On average rev-vdW-DF2 put the 7 from the gas 0.56 eV (77%) too low, the 5 splittings on the surface 0.29 eV (31%) too low and the 3 recombinations 0.28 eV (22%) too high. In rev-vdW-DF2, 29 differences between them of over 0.2 eV (0.87 on average) were 58% off, and 86% had the right sign. So rev-vdW-DF2 missed our pass mark (0.2 eV and 25%, with differences under 50% off and 85% right in sign). RPBE met it. Trends between faces are barely tested. No measured case had a halogen, a precursor or a large ligand, or was on Mo or a silicide.", "In all 26 whole reactions that were checked against tabulated enthalpies (of metal halides, carbonyls and RuO₄), all four methods put the way from the gaseous precursor to the film too far uphill, by a mean 1.6 to 1.9 eV a molecule (47% to 57% of the mean size). Their spread doesn't show this error, and how it's shared among the steps is unknown.", "A random 162 steps were searched again on PET-MAD alone, about three times as hard and from another seed. In rev-vdW-DF2 its top was over 0.1 eV lower (about 14% of a typical barrier) in 24, and that much higher in 11. Only 10 of the lower ones were converged saddles that lead to the products, and those were at most 0.5 eV lower.", "As a test of the program alone, VASP made r²SCAN+rVV10 single points on the same structures for 1099 steps of smaller fragments without spin. Its barriers differed from our DFT code's by a mean 0.004 eV (0.6% of their mean size), and by at most 0.03."], "outcome": "The top is a saddle that was converged on DFT's forces, with a negative curvature along its mode. DFT relaxations from its two sides gave the structures before and after it. Those could stop at 0.05 eV/Å, so either may be a shelf and no true minimum.", "top_above_the_reactants_eV": {"rev-vdW-DF2": 0.36, "r²SCAN+rVV10": 0.41, "optB88-vdW": 0.38, "RPBE": 0.49, "range": "0.13 eV, 32% of their mean size (0.05 eV without RPBE)"}, "reaction_energy_eV": {"rev-vdW-DF2": 0.0, "r²SCAN+rVV10": 0.03, "optB88-vdW": 0.03, "RPBE": -0.04, "range": "0.07 eV, of values near zero (0.03 eV without RPBE)", "signs": "too near zero to tell"}, "rates": {"about": "By transition-state theory, at kT/h over the highest in free energy of the top and the two sides, with no tunnelling, diffusion or count of equivalent paths. Where two fragments meet, a constant is per site, and is to be multiplied by both coverages. The adsorbate's atoms vibrate harmonically on a rigid slab, with imaginary modes and those under 50 cm⁻¹ raised to that, which understates the entropy of what is loosely bound.", "°C": [200, 300, 400], "forward": {"rev-vdW-DF2_zero_point_change_to_the_top_eV": -0.09, "rev-vdW-DF2_prefactor_over_the_top_at_300_°C_per_s": "4.5e+12", "log10_rate_constant_per_s": {"rev-vdW-DF2": [9.8, 10.3, 10.7], "r²SCAN+rVV10": [9.2, 9.9, 10.3], "optB88-vdW": [9.5, 10.1, 10.5], "RPBE": [8.4, 9.2, 9.7], "range": [1.4, 1.1, 1.0], "range_without_RPBE": [0.6, 0.4, 0.4]}}, "backward": {"rev-vdW-DF2_zero_point_change_to_the_top_eV": -0.06, "rev-vdW-DF2_prefactor_over_the_top_at_300_°C_per_s": "5.7e+12", "log10_rate_constant_per_s": {"rev-vdW-DF2": [9.6, 10.1, 10.6], "r²SCAN+rVV10": [9.3, 9.9, 10.4], "optB88-vdW": [9.6, 10.2, 10.6], "RPBE": [7.7, 8.6, 9.2], "range": [1.9, 1.6, 1.4], "range_without_RPBE": [0.3, 0.3, 0.2]}}}, "in_rev-vdW-DF2": {"apart": {"RhCp(CO)*": "Rh to 5 Rh; C to 1 Rh (×5)", "Rh(CO)*": "Rh to 5 Rh; C to 2 Rh", "(Cp)*": "C to 1 Rh (×5)"}, "along_the_path": {"before": {"eV_against_the_top_on_the_structures_mesh": 0.0, "parting_Rh1–C4_Å": 2.22, "bonded": "Rh to 5 Rh; C to 1 Rh (×5)"}, "top": {"eV_against_the_top_on_the_structures_mesh": 0.0, "parting_Rh1–C4_Å": 2.3, "bonded": "Rh to 5 Rh; C to 1 Rh (×5)"}, "after": {"eV_against_the_top_on_the_structures_mesh": -0.19, "parting_Rh1–C4_Å": 3.17, "bonded": "Rh to 5 Rh; C to 1 Rh (×5); C to 2 Rh"}}, "at_the_top": {"bonds_to_the_slab_Å": {"Rh1–Rh(s)": [2.61, 2.62, 2.72, 2.75, 2.85], "C2–Rh(s)": [2.15], "C6–Rh(s)": [2.2], "C8–Rh(s)": [2.21], "C10–Rh(s)": [2.15], "C12–Rh(s)": [1.98]}, "own_bonds_Å": {"Rh1–C4": 2.3, "C2–C4": 1.47, "Rh1–H5": 1.93, "C4–H5": 1.15, "C4–C6": 1.48, "C6–C8": 1.44, "C2–C10": 1.48, "C8–C10": 1.47, "Rh1–C12": 2.0, "C12–O13": 1.18}, "bader_charge_e": -0.36, "bader_charges_e": {"Rh1": 0.14, "C2": -0.08, "C4": -0.15, "C6": -0.08, "C8": -0.09, "C10": -0.1, "C12": 0.78, "O13": -1.09}, "work_function_eV": {"clean": 5.15, "with_it": 4.86}, "d_band_centre_of_the_bonded_atoms_when_clean_eV": -1.73, "largest_move_of_a_slab_atom_Å": 0.15, "wavenumbers_cm-1": "33 62 69 115 120 138 154 203 254 325 354 361 375 377 548 564 725 732 763 780 824 840 864 906 949 971 1018 1052 1162 1230 1249 1318 1323 1771 2396 3011 3074 3086 3106", "structure_Å": "Rh1 0.00 0.00 0.85; C2 -1.05 3.16 1.53; H3 -2.09 2.91 1.72; C4 0.01 2.15 1.65; H5 -0.25 1.24 2.31; C6 1.25 2.90 1.94; H7 2.12 2.41 2.39; C8 0.94 4.29 2.11; H9 1.55 5.01 2.64; C10 -0.49 4.49 1.86; H11 -1.08 5.21 2.45; C12 0.26 -1.77 1.75; O13 0.66 -2.04 2.83; Rh(s) -1.02 0.66 -1.47; Rh(s) 1.12 -1.05 -1.40; Rh(s) 1.49 1.47 -0.74; Rh(s) -2.41 -1.04 0.02; Rh(s) -0.30 -2.73 0.11; Rh(s) -0.70 3.14 -0.59; Rh(s) 1.78 3.96 0.09; Rh(s) -0.33 5.68 0.07"}}, "doubts": ["Some of these results are doubtful; see the notes after them."], "notes_on_the_results": {"doubts": ["RhCp(CO)* has a ring that lies on the slab, and holds its Rh by only one carbon, so it's well on the way to splitting.", "On a rigid slab the saddle has no imaginary mode, so its lowest one is left out of the rates."]}, "run_times": ["a search for a fragment's poses with the learned potential PET-MAD (85 atoms): 1,026 s on 16 vCPUs (Intel Xeon).", "a search for a step's saddles with the learned potential PET-MAD (85 atoms): 995 s on 16 vCPUs (Intel Xeon).", "rev-vdW-DF2 search for a saddle and its ends in our DFT code, with the learned potential PET-MAD choosing the steps, 2 runs (85 atoms): 558 to 681 s each on 16 vCPUs (AMD EPYC).", "rev-vdW-DF2 relaxation of a slab in our DFT code (72 atoms): 34 s on 16 vCPUs (AMD EPYC).", "rev-vdW-DF2 single point on a slab in our DFT code, with a search for lower electronic states, 3 runs (72 to 85 atoms): 25 to 1,197 s each on 16 vCPUs (AMD EPYC, Intel Xeon).", "r²SCAN+rVV10 single point on a slab in our DFT code, with a search for lower electronic states, 2 runs (72 to 85 atoms): 122 to 198 s each on 16 vCPUs (AMD EPYC).", "optB88-vdW single point on a slab in our DFT code, with a search for lower electronic states, 2 runs (72 to 85 atoms): 38 to 55 s each on 16 vCPUs (AMD EPYC).", "RPBE single point on a slab in our DFT code, with a search for lower electronic states, 2 runs (72 to 85 atoms): 29 to 66 s each on 16 vCPUs (AMD EPYC, Intel Xeon).", "searches for saddles and their ends with a learned potential, and not DFT (85 atoms): 37 s on one shared H100.", "rev-vdW-DF2 force constants of an adsorbate by finite differences in our DFT code, 3 runs (85 atoms): 386 to 1,259 s each on 16 vCPUs (AMD EPYC, Intel Xeon)."]}